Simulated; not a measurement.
{"formula": "Nd2CuO4", "space_group": "I4/mmm", "property": "the electronic and static permittivities, Born charges and optical vibrations at Γ", "method": {"name": "the dielectric response, starting from the crystal as relaxed in r²SCAN+U (U = 3 eV on Cu)", "program": "our DFT code", "run_in": "r²SCAN+U, with HSE06's ε∞", "as_run": ["Our DFT code calculated the vibrations at Γ and the Born charges in r²SCAN+U, from the forces and the Berry phases with atoms moved, for the relaxed crystal, in its magnetic order and averaged over that order's domains. Perturbation theory here doesn't take that functional with spin, so the electronic permittivity is HSE06's, on the same structure. In our tests HSE06's electronic permittivity was 5% below the measured one in MnO, and 7 to 25% below PBEsol+U's in four oxides."], "by_quantity": ["birefringence: HSE06, on the structure from r²SCAN+U, of the electrons alone, at long wavelengths; in size", "electronic permittivity: HSE06, on the structure from r²SCAN+U", "refractive index: HSE06, on the structure from r²SCAN+U, of the electrons alone, at long wavelengths"], "in_general": "Perturbation theory gives the electronic permittivity and, except in most magnets, the Born charges. Where it can't take the ground state's functional, another stands in. Harmonic vibrations give the ions' part. Against measurements, r²SCAN's electronic permittivity was typically 5% off (HSE06's 2%), at worst 31% high or 66% low, and the top frequency 3%. Across 120 crystals, r²SCAN's static permittivity was typically 4% off below 20, and 21% above. Our DFT code gives the electrons' response and force constants. A repeat uses VASP. Our own scripts take slopes where runs give only forces or Berry phases, impose symmetry and sum rules, find the modes, and apply Gonze and Lee's formulas.", "caveats": ["Our PAW files hold the 4f electrons of Nd in the core, as those of a trivalent ion, so its 4f moments and levels are left out unless a method treats that shell by name."]}, "notes": ["Our DFT code calculated the vibrations at Γ and the Born charges in r²SCAN+U, from the forces and the Berry phases with atoms moved, for the relaxed crystal, in its magnetic order and averaged over that order's domains. Perturbation theory here doesn't take that functional with spin, so the electronic permittivity is HSE06's, on the same structure. In our tests HSE06's electronic permittivity was 5% below the measured one in MnO, and 7 to 25% below PBEsol+U's in four oxides."], "values": {"electronic_permittivity": "4.72 (in HSE06, on the structure from r²SCAN+U)", "static_permittivity": 16.4, "refractive_index": "2.172 (in HSE06, on the structure from r²SCAN+U)", "birefringence": "0.272 (in HSE06, on the structure from r²SCAN+U)", "lowest_optical_vibration_at_Γ_in_cm⁻¹": "123 (in r²SCAN+U)", "highest_vibration_at_Γ_without_the_longitudinal_shift_in_cm⁻¹": "513 (in r²SCAN+U)", "highest_vibration_at_Γ_with_the_longitudinal_shift_in_cm⁻¹": 620}, "structure": {"cell": {"a": 3.957, "c": 12.247}, "sites": [["Nd", "4e", 0, 0, 0.351], ["Cu", "2a", 0, 0, 0], ["O", "4c", 0, 0.5, 0], ["O", "4d", 0, 0.5, 0.25]], "relaxed_in": "r²SCAN+U (U = 3 eV on Cu)", "starting_structure": "a measured one from the Crystallography Open Database"}, "notes_on_the_results": {"notes": ["Electronic permittivity ε∞, with the ions held: 5.10 in the plane of a and b and 3.95 along c, with a mean of 4.72. Well below the gap and above the vibrations, the mean gives a refractive index of 2.172, and the birefringence is 0.272, with the lower index for a field along c.", "Born charges in e, as means over directions: Nd +3.98, Cu +2.06 (principal values +0.63, +2.78 and +2.78), O1 −2.39 (principal values −3.16, −2.10 and −1.92), O2 −2.62 (principal values −2.80, −2.80 and −2.26).", "Static permittivity, with the ions free and the cell held: 18.0 in the plane of a and b and 13.2 along c, with a mean of 16.4. Of the 11.7 that the ions add to the mean, 4.42 comes from the vibration at 289 cm⁻¹ (kinetic energy 80% O and 19% Cu), 2.44 from that at 271 cm⁻¹ (84% O) and 2.23 from that at 123 cm⁻¹ (52% Cu, 26% O and 22% Nd). The polar vibrations' mean frequency, weighted by what each adds and taken over inverse squares, is 207 cm⁻¹.", "Optical vibrations at Γ, without the longitudinal shift, in cm⁻¹: 123* (×2), 124 (×2), 136*, 230, 271*, 273, 289* (×2), 347, 362* (×2), 493* (×2), 511 (×2), 513*. Those marked * are infrared-active. The lowest one's kinetic energy is 52% Cu, 26% O and 22% Nd, and the highest one's 97% O. With the field that a long polar wave brings, the highest frequency in any direction is 620 cm⁻¹, and that vibration's kinetic energy is 85% O.", "For comparison, the crystal was relaxed again and calculated wholly in PBEsol, with a U of 7 eV on Cu. Its volume there is 1.7% smaller. That gives a mean electronic permittivity of 6.92 and a static one of 19.1, with the lowest vibration at 122 cm⁻¹."]}, "run_times": {"this_calculation": ["Our DFT code, r²SCAN+U finite-difference Γ-point phonons with their ground state (14 atoms, 128 k-points, spin-polarised): 6.6 min on 16 vCPUs (AMD EPYC).", "Our DFT code, r²SCAN+U single point with Berry-phase polarisation, 10 runs (14 atoms, 7×7×7 k-mesh, spin-polarised): 50 s to 3.8 min each on 16 vCPUs, summing to 20 min.", "Our DFT code, HSE06 single point (14 atoms, 48 k-points, spin-polarised): 3.4 min on 16 vCPUs (Intel Xeon).", "Our DFT code, HSE06 DFPT permittivity and Born charges with their ground state (14 atoms, 48 k-points, spin-polarised): 16 min on 32 vCPUs (Intel Xeon).", "Our DFT code, PBEsol+U single point, 6 runs (14 atoms, spin-polarised): from 8 s (36 k-points, light settings) to 29 s (256 k-points) on 4 vCPUs (AMD EPYC), summing to 1.8 min.", "Our DFT code, PBEsol+U search for the lowest filling of the orbitals, 2 runs (14 atoms, 3×3×3 k-mesh, spin-polarised, light settings): 7 to 14 s each on 4 vCPUs (AMD EPYC).", "Our DFT code, PBEsol+U relaxation (14 atoms, 120 k-points, spin-polarised, 7 steps): 54 s on 16 vCPUs (Intel Xeon).", "Our DFT code, PBEsol+U single point with band energies, 3 runs (14 atoms, 200 k-points, spin-polarised): from 8 s (bands at 44 k-points) to 16 s (bands at 128 k-points) on 16 vCPUs, summing to 36 s.", "Our DFT code, PBEsol+U DFPT Γ-point phonons, permittivity and Born charges with their ground state (14 atoms, 200 k-points, 800-point k-mesh for the field's response in a reduced basis, spin-polarised): 18 min on 16 vCPUs (Intel Xeon).", "Together these used 22 vCPU-hours."]}}